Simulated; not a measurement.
{"formula": "ScMgPt2Ga4", "space_group": "Amm2", "property": "surface energy and work function", "of": {"face": "(1 0 2)", "terminations": ["half a plane of Mg, with Sc at 0.73 Å beneath it as cut", "half a plane of Mg, with Ga at 0.75 Å beneath it as cut"]}, "method": {"name": "r²SCAN on a slab", "program": "dft", "known_error": "In our r²SCAN tests, work functions were 0.2 eV too low on average and up to 0.7 (37 faces of 16 crystals), and five elements' mean surface energies within 21% of measurement; compounds' are untested."}, "notes": ["The surface stress is rough: in our test on one face of a metal, it went from 0.8 to 1.9 N/m with the mesh and the thickness.", "The cut leaves half of one plane on each side, and a face that ends in a whole plane can have very different values.", "The slab's two sides differ, so its energy and stress are their means, and any pair of numbers is in the order of the terminations.", "The slab is bare and stoichiometric. A learned potential (PET-OMat) chose its cut and starting positions, from which r²SCAN relaxed it, with its middle held. A reconstruction may have been missed, and no other thickness was tried.", "The values leave out spin–orbit coupling."], "values": {"mean_surface_energy_J_per_m2": 1.31, "work_function_eV": [3.52, 4.25], "mean_tensile_surface_stress_averaged_over_directions_N_per_m": 0.5, "outer_atoms_move_out_from_slab_middle_A": [{"Mg": -0.49}, {"Mg": -0.45}]}, "structure": {"cell": {"a": 6.84, "b": 4.135, "c": 9.582}, "sites": [["Sc", "2a", 0, 0, 0], ["Mg", "2b", 0.5, 0, 0.1566], ["Pt", "2a", 0, 0, 0.2863], ["Pt", "2b", 0.5, 0, 0.8711], ["Ga", "4c", 0.2012, 0, 0.71], ["Ga", "4c", 0.2997, 0, 0.445]], "relaxed_in": "r²SCAN", "starting_structure": "a calculated one from the Open Quantum Materials Database", "slab": {"atoms": 48, "thickness_A": 11.8, "surface_cell": {"a": 8.27, "b": 8.6, "gamma": 76.1}}}, "ground_state": {"method": "r²SCAN", "program": "dft", "energy_above_hull_meV_per_atom": 12, "magnetic_order": "none"}, "notes_on_the_results": {"notes": ["Relaxing forms new Mg–Pt bonds of 2.79 Å in place of severed ones.", "The cut breaks 14.5 Mg–Ga (2.95 to 3.20 Å), 11.6 Sc–Ga (2.96 to 3.10 Å), 5.8 Pt–Ga (2.55 to 2.56 Å), 5.8 Sc–Pt (2.91 Å), 4.3 Mg–Pt (2.74 to 2.92 Å) and 2.9 Ga–Ga (2.63 Å) bonds per nm², for the two new faces together.", "Another cut of this face gives 1.3 J/m², as the mean of its two sides."]}, "run_times": {"this_property": ["The learned potential PET-OMat, first guess at the structure, which DFT may not use (8 atoms): 10 s on 4 vCPUs (Intel Xeon).", "The learned potential PET-OMat, screening and relaxations of candidate slabs, 4 runs (at most 112 atoms): from 38 s (1 face) to 4.6 min (13 faces) on 16 vCPUs, summing to 6.9 min.", "r²SCAN relaxation in a fixed cell, 6 runs (cell with vacuum): from 24 s (16 atoms, 81 k-points, 5 steps) to 3.1 min (48 atoms, 25 k-points, 6 steps) on 16 vCPUs, summing to 8.0 min.", "r²SCAN single point, 11 runs: from 13 s (8 atoms, 1,960 k-points) to 1.7 min (32 atoms, 77 k-points, cell with vacuum) on 16 vCPUs, summing to 9.7 min.", "Together these used 6.6 vCPU-hours.", "These runs were for 6 cuts of its faces together."]}}